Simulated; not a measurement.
{"formula": "Ca4CrN4", "space_group": "Pnma", "property": "electric field gradients and quadrupole couplings", "method": {"name": "r²SCAN", "program": "dft", "known_error": "In our tests on 74 crystals, 83 quadrupole couplings of various elements lay typically 10% from the measured ones, and within 25% four times in five, though small ones can be far off."}, "notes": ["The gradients are for atoms at rest. Vzz is the tensor's principal value of largest size. A coupling is the size of eQVzz/h, for the isotope's tabulated quadrupole moment Q (Stone, IAEA, INDC(NDS)-0833, 2021). A site's number counts its element's sites in the structure's order.", "The remaining notes are on the crystal's structure and ground state.", "The gap in r²SCAN is typically 20 to 30% too narrow, by our tests."], "caution": "Some of these results are doubtful; see the notes after them.", "values": {"sites": {"Ca1": {"Vzz_1e21_V_per_m2": -5.51, "asymmetry": 0.62, "isotope": "43Ca", "quadrupole_coupling_size_MHz": 5.43, "highest_NQR_line_MHz": 1.12}, "Ca2": {"Vzz_1e21_V_per_m2": 3.62, "asymmetry": 0.44, "isotope": "43Ca", "quadrupole_coupling_size_MHz": 3.57, "highest_NQR_line_MHz": 0.751}, "Ca3": {"Vzz_1e21_V_per_m2": 4.39, "asymmetry": 0.69, "isotope": "43Ca", "quadrupole_coupling_size_MHz": 4.33, "highest_NQR_line_MHz": 0.881}, "Ca4": {"Vzz_1e21_V_per_m2": 6.48, "asymmetry": 0.71, "isotope": "43Ca", "quadrupole_coupling_size_MHz": 6.39, "highest_NQR_line_MHz": 1.29}, "Cr": {"Vzz_1e21_V_per_m2": 12.7, "asymmetry": 0.34, "isotope": "53Cr", "quadrupole_coupling_size_MHz": 46.2, "highest_NQR_line_MHz": 23.5}, "N1": {"Vzz_1e21_V_per_m2": 3.19, "asymmetry": 0.39, "Vzz_axis": "at 52° to its shortest bond (to Ca)", "isotope": "14N", "quadrupole_coupling_size_MHz": 1.58, "highest_NQR_line_MHz": 1.34}, "N2": {"Vzz_1e21_V_per_m2": 3.56, "asymmetry": 0.9, "Vzz_axis": "along b", "isotope": "14N", "quadrupole_coupling_size_MHz": 1.76, "highest_NQR_line_MHz": 1.72}, "N3": {"Vzz_1e21_V_per_m2": 3.72, "asymmetry": 0.18, "Vzz_axis": "along b", "isotope": "14N", "quadrupole_coupling_size_MHz": 1.84, "highest_NQR_line_MHz": 1.46}, "N4": {"Vzz_1e21_V_per_m2": 4.38, "asymmetry": 0.19, "Vzz_axis": "along b", "isotope": "14N", "quadrupole_coupling_size_MHz": 2.17, "highest_NQR_line_MHz": 1.73}}}, "structure": {"cell": {"a": 11.094, "b": 4.902, "c": 10.912}, "sites": [["Ca", "4c", 0.0582, 0.25, 0.1122], ["Ca", "4c", 0.2266, 0.25, 0.4758], ["Ca", "4c", 0.3716, 0.25, 0.159], ["Ca", "4c", 0.4076, 0.25, 0.815], ["Cr", "4c", 0.1321, 0.25, 0.8516], ["N", "4c", 0.076, 0.25, 0.33], ["N", "4c", 0.1664, 0.25, 0.6986], ["N", "4c", 0.2375, 0.25, 0.9701], ["N", "4c", 0.4861, 0.25, 0.6059]], "relaxed_in": "r²SCAN", "starting_structure": "a calculated one from the Materials Project"}, "ground_state": {"method": "r²SCAN", "program": "dft", "energy_above_hull_meV_per_atom": 48, "magnetic_order": "none"}, "notes_on_the_results": {"notes": ["By Löwdin's projections, N2's p orbital along the axis of Vzz holds 1.30 electrons, and the two across it 1.43 each on average; N3's p orbital along the axis of Vzz holds 1.31 electrons, and the two across it 1.46 each on average; N4's p orbital along the axis of Vzz holds 1.26 electrons, and the two across it 1.43 each on average. These counts move charge from anions to cations, so they compare only between sites with like neighbours, and to about 0.03 electron. In our tests an imbalance of under 0.2 electron followed the gradient poorly.", "Where the asymmetry is near 1, Vzz's sign and axis say little."]}, "run_times": {"this_property": ["r²SCAN single point with electric field gradients (36 atoms, 72 k-points): 18 s on 16 vCPUs (AMD EPYC).", "r²SCAN single point (36 atoms, 72 k-points): 24 s on 16 vCPUs (AMD EPYC).", "Together these used 11 vCPU-minutes."]}}